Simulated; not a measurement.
{"formula": "Y3NiGa3Sn2", "space_group": "P-62m", "property": "optical response and colour of a metal", "method": {"name": "r²SCAN", "program": "dft", "known_error": "In our tests on 21 metals, its reflectance near 633 nm missed the measured one by 4 percentage points in the median, but by 19 to 28 in copper, TiN and AuAl₂, and in an earlier test by 38 in VN."}, "notes": ["The spectrum is that of independent particles, without local fields or spin–orbit coupling. The free electrons' damping isn't calculated, but taken as 0.1 eV. The transitions between bands are smeared by 0.1 eV, and their lifetimes, which would smooth peaks and dips, are left out.", "A reflectance is a flat surface's at normal incidence, and the colour is that of its mirror reflection in daylight. They and ε are means over polarisations. The film is free-standing and has that mean ε, and the sunlight is AM1.5G. The sphere is far smaller than the wavelength, and a value for a range is a mean over photon energy. The dip is the lowest clear local minimum from 390 to 750 nm, and its place is only rough.", "The lowest plasmon is taken as the first energy at which ε₁ rises through zero with an ε₂ under 2, or under 5 if that zero is sharp. The strongest peak of energy loss can lie far higher. Over 8 eV ε₁ often grazes zero, so the plasmon can be many eV wide, and another zero could have counted. Its energy hasn't been tested against measurement."], "structure": {"cell": {"a": 7.264, "c": 4.251}, "sites": [["Y", "3f", 0.3757, 0, 0], ["Ni", "1a", 0, 0, 0], ["Ga", "3g", 0.7829, 0, 0.5], ["Sn", "2d", "1/3", "2/3", 0.5]], "relaxed_in": "r²SCAN", "starting_structure": "a calculated one from the Alexandria database"}, "values": {"unscreened_plasma_energy_of_free_electrons_eV": 3.56, "least_unscreened_plasma_energy_over_polarisations_eV": 3.33, "polarisation_of_plasmon_and_onset": "none, as they are those of the mean ε", "lowest_plasmon_eV": 14.13, "interband_onset_eV": null, "reflectance_percent": {"450 nm": 52, "550 nm": 53, "633 nm": 53, "650 nm": 52}, "permittivity_at_633_nm": {"ε1": 8.7, "ε2": 25}, "dip_in_reflectance": {"wavelength_nm": 480, "reflectance_percent": 49}, "interband_ε2": {"0.5 eV": 23, "0.75 eV": 17, "1 eV": 24, "1.25 eV": 26, "1.5 eV": 25, "2 eV": 25, "3 eV": 20, "5 eV": 7.2}, "colour_CIELAB": {"L*": 78, "a*": 0, "b*": 1, "C*": 1}, "sunlight_absorbed_by_an_opaque_piece_percent": 46, "daylight_through_a_10_nm_film_percent": 19, "width_of_hyperbolic_range_eV": 0.0, "absorption_of_a_small_sphere_in_water_um2_per_um3": {"400 to 700 nm": 11, "700 to 1350 nm": 4.7}, "mean_interband_ε2_from_800_to_2500_nm": 23}, "ground_state": {"method": "r²SCAN", "program": "dft", "energy_above_hull_meV_per_atom": 75, "magnetic_order": "none"}, "notes_on_the_results": {"notes": ["The free electrons' plasma energy is 3.56 eV (3.7 across c and 3.3 along c). The mean ε₁ first rises through zero at 0.72 eV, but with an ε₂ of 20 that is too damped to count as a plasmon. The lowest zero that is sharp, or has little loss, is the plasmon at 14.13 eV.", "Up to 8 eV, the mean ε₂ of the transitions between bands has a local peak of 28 at 1.4 eV. It is already over 1 at 0.3 eV, the lowest energy that is looked at, so no onset is given. A clear window, in which it stays under 1 just above the plasmon, is looked for only where the plasmon lies under 5 eV.", "At 633 nm, depending on the polarisation, it reflects 55% across c and 48% along c, a contrast of 7 points.", "The absorption of a small sphere of it in water has no strong, clear peak between 0.5 and 5 eV, but rises to 70 μm² per μm³ by 5 eV. The sphere's plasmon needs ε₁ near −3.5 and a small ε₂.", "From 2.75 eV to 3.53 eV, ε₁ is negative for one polarisation and positive for another, and that is the widest of several such stretches. But to count as hyperbolic it has to be larger in size than ε₂ in both, and no such range is 0.05 eV wide. Within that stretch it comes nearest at 3.31 eV, where ε is −6.3 + 19i across c and 6.1 + 18i along c."]}, "run_times": {"this_property": ["r²SCAN single point with independent-particle optics (9 atoms, 360 k-points, 137 bands, k·p interpolation between the k-points): 82 s on 4 vCPUs (AMD EPYC)."]}}